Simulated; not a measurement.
{"formula": "Ba2ZnTaO6", "space_group": "Fm-3m", "property": "orbital make-up of the electronic states", "method": {"name": "r²SCAN, with Löwdin's projections of the states", "program": "our DFT code", "known_error": "In our tests on 61 crystals, our DFT code and VASP agreed within 0.05 eV on a centre and 1 point on a share nine times in ten, but another choice of orbitals often changes a share by 10 to 60% of itself, and typically moves a centre by 0.1 eV, or by 0.3 for an early metal's d and 0.7 for a metal's p."}, "notes": ["Our DFT code projects the states on free atoms' orbitals, made orthogonal by Löwdin's method, and our own script averages over energy, so counts and shares are approximate.", "A shell's centre is the mean energy of the middle 80% of its filled states, over all its element's atoms, and its marks are the means around their 10% and 90% points. Its count includes its share of the bonds, so a formally empty shell has one too.", "What a shell has below the lowest energy that is counted, as in the 2s bands of N, O and F, is left out, so its count can be short.", "In our tests against measurement (in arXiv:1505.05245 and arXiv:2007.11150), r²SCAN put the d states of Zn and Cd 1.6 to 3.2 eV too high.", "Energies are from the Fermi level, and states are counted down to −12 eV, or −17 for Ba 5p and Zn 3d. A shell may have gaps between its marks, so its centre is a mean and needn't be a level. Weight in a distant band can pull a mark far out, and the centre too.", "Densities of states are of both spins, and are converged to about 5%, except beside narrow peaks and in dips. Those at the Fermi level are averaged over about 0.1 eV, so beside a steep edge they take in its tail.", "The rest of the states lies in shells that aren't named, such as most elements' outer s, or in no orbital, as between the atoms. Most metals' empty p shells aren't projected on, so their neighbours' counts and shares take in part of that weight.", "The empty d shell of Ba is projected on for the shares, and not for the counts.", "The d shell of Ba is wide enough to take in part of the neighbours' states, so its weight at the Fermi level can be too high.", "These states are calculated without spin–orbit coupling, which would split Ba 5p and Ta 5d.", "The remaining notes are on the crystal's structure and ground state.", "r²SCAN can give a metal moments that are too large, or that the real one lacks, and can choose the wrong order."], "caution": "The crystal's structure or ground state is in some doubt; see the notes after the results.", "values": {"filled_shells": {"Ba 5p": {"electrons_per_atom": 5.9, "centre_eV": -10.16, "lower_mark_eV": -10.5, "upper_mark_eV": -8.8}, "Zn 3d": {"electrons_per_atom": 9.9, "centre_eV": -4.65, "lower_mark_eV": -5.3, "upper_mark_eV": -2.4}, "Ta 5d": {"electrons_per_atom": 2.4, "centre_eV": -3.24, "lower_mark_eV": -5.7, "upper_mark_eV": -2.1}, "O 2p": {"electrons_per_atom": 5.1, "centre_eV": -1.84, "lower_mark_eV": -4.5, "upper_mark_eV": -0.4}}, "states_at_the_fermi_level_per_eV_per_atom": 0.49, "mean_states_per_eV_per_atom_in_ranges_from_the_fermi_level": {"−1.5 to 0 eV": 1.15, "−0.3 to 0 eV": 0.81, "0 to 0.3 eV": 0.31, "0 to 1.5 eV": 0.066}, "shares_at_the_fermi_level_percent": {"O 2p": 92, "Zn 3d": 4, "Ba 5d": 1, "the rest": 2}, "states_at_the_fermi_level_per_eV_per_atom_of_its_element": {"Ba 5d": 0.027, "Zn 3d": 0.21, "Ta 5d": 0.021, "O 2p": 0.76}}, "structure": {"cell": {"a": 8.163}, "sites": [["Ba", "8c", 0.25, 0.25, 0.25], ["Zn", "4a", 0, 0, 0], ["Ta", "4b", 0.5, 0.5, 0.5], ["O", "24e", 0.2567, 0, 0]], "relaxed_in": "r²SCAN", "starting_structure": "a calculated one from the Alexandria database"}, "ground_state": {"method": "r²SCAN", "program": "our DFT code", "energy_above_hull_meV_per_atom": 82, "magnetic_order": "ferromagnetic"}, "notes_on_the_results": {"notes": ["Within 1.5 eV of the Fermi level the density of states, per eV and atom and averaged over about 0.1 eV, is highest (1.39) at −1.35 eV. It stays above half of that from −1.73 to −0.12 eV, which reaches beyond those 1.5 eV. Within 1.5 eV of the Fermi level it is lowest (0.000) at the upper end of that range.", "The remaining notes are on the crystal's structure and ground state.", "The crystal's carriers and moments are those of holes in its anions' p bands. A functional without exact exchange spreads such holes too far, and so can a hybrid on the same symmetric structure. A real crystal would probably trap them, on single anions or in bonds between two, and not be a magnetic metal.", "The moments vanish in a run with spin–orbit coupling, so the magnetic order that is given may exist only without it."]}, "run_times": {"this_property": ["Our DFT code, r²SCAN single point with density of states, 2 runs (10 atoms, 8×8×8 k-mesh, 14×14×14 k-mesh for the density of states, spin-polarised): 14 to 15 s each on 16 vCPUs (AMD EPYC).", "Of these, the runs added for the analysis of the shells (methods run: r²SCAN) used 3.7 vCPU-minutes.", "Of these, the runs added for the analysis of the Fermi level (methods run: r²SCAN) used 4.0 vCPU-minutes.", "A calculation may also rest on runs that weren't added for it."]}}